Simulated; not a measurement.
{"formula": "Co8Ni3", "space_group": "C2/m", "property": "magnetocrystalline anisotropy and orbital moments", "method": {"name": "r²SCAN with spin–orbit coupling, in the projected form, by second variation, summed by tetrahedra, without the spins' canting", "program": "dft", "known_error": "On 20 ferromagnetic metals in our tests, given their measured structures and orders, it had the measured easy direction for 16 and the anisotropy constant within a factor of two for 10, but another order can reverse its sign. r²SCAN has no unique form for spins that can tilt. On 60 random magnets with small cells, in the DFT code but with smearing, older PAW data and coarser k-meshes, the spin–orbit part in its multicollinear form, which we trust less, differed from the projected form's by a median of 21%, and had the other sign for 6."}, "notes": ["The anisotropy field is 2K/M, the magnetic hardness is √(K/μ₀M²), and the bound on the energy product is for a coercivity as large as that field.", "The anisotropy is for 0 K, and includes the dipolar energy. We haven't tested the orbital moments against measurements.", "An element's sites are numbered as they come in the structure.", "The remaining notes are on the crystal's structure and ground state.", "r²SCAN puts the magnetic metals Cr, Fe and Co too low in energy beside many of their compounds, so one that has been made can seem unstable, most of all where that element is among its competing phases.", "r²SCAN can give a metal moments that are too large, or that the real one lacks, and can choose the wrong order."], "structure": {"cell": {"a": 7.753, "b": 3.534, "c": 8.907, "beta": 105.88}, "sites": [["Co", "4i", 0.1819, 0, 0.2733], ["Co", "4i", 0.2726, 0, 0.9088], ["Co", "4i", 0.3627, 0, 0.5452], ["Co", "4i", 0.4536, 0, 0.1819], ["Ni", "2a", 0, 0, 0], ["Ni", "4i", 0.0902, 0, 0.6353]], "relaxed_in": "r²SCAN", "starting_structure": "a calculated one from the Alexandria database"}, "values": {"anisotropy_constant_MJ_per_m3": 0.38, "anisotropy_energy_meV_per_magnetic_atom": 0.026, "easy_axis": "[1 0 −0.12]", "hard_axis": "[0.45 0 1]", "direction_is_clear_of_the_k_point_error": true, "anisotropy_field_T": 0.58, "magnetic_hardness_parameter": 0.42, "bound_on_the_energy_product_kJ_per_m3": 500, "spin_magnetisation_T": 1.66, "orbital_moments_μB": {"spins along [1 0 −0.12]": {"Co1": 0.079, "Co2": 0.078, "Co3": 0.085, "Co4": 0.072, "Ni1": 0.036, "Ni2": 0.038}, "spins along b": {"Co1": 0.077, "Co2": 0.077, "Co3": 0.077, "Co4": 0.072, "Ni1": 0.041, "Ni2": 0.043}}}, "ground_state": {"method": "r²SCAN", "program": "dft", "energy_above_hull_meV_per_atom": 22, "magnetic_order": "ferromagnetic"}, "notes_on_the_results": {"notes": ["Spin–orbit coupling is added to the collinear state by second variation. In r²SCAN the spin moments within atomic spheres are Co1 1.98, Co2 2.01, Co3 1.99, Co4 1.92, Ni1 0.70, Ni2 0.71 μB. The magnetic atoms are taken to be those of Co1, Co2, Co3, Co4, Ni1 and Ni2.", "The easiest direction is [1 0 −0.12]. Spins along b cost 0.0256 meV per magnetic atom more, and along [0.45 0 1], the hardest, 0.0274. The barrier between the first two is K = 0.384 MJ/m³, to within about 0.032 from the k-points and how they are summed.", "In meV per magnetic atom, the energy along b less that along [1 0 −0.12] is made of +0.0249 from spin–orbit coupling in second variation with smearing, +0.0012 from removing the smearing and −0.0006 from the dipolar fields between the atoms (without a sample's shape). Half the change in each element's spin–orbit energy is Co +0.0548, Ni −0.0298. That splits what two elements cause together equally between them, and would add up to the first part if second order were exact.", "Orbital moments are means over a site's atoms, projected on orthogonalised (Löwdin) atomic orbitals, in second variation, and positive where parallel to the atom's spin.", "The dipolar part is summed over the spin density of the run without spin–orbit coupling. It leaves out each atom's field on itself, taking an atom to be all the points that lie nearest to it. With touching spheres as the atoms, it would be −0.0005 meV per magnetic atom, in place of −0.0006.", "In its projected form, r²SCAN sees the spin density only along the direction that is being tested, so a tilt of the spins away from that direction has no exchange field. Symmetry lets the spins cant when they lie along some of these directions. The projected form leaves out the energy of that canting, which can exceed the whole anisotropy, and reverse its sign.", "The finest k-mesh has 3,240 points. The directions' energies are summed on it by tetrahedra, which have no smearing but converge more slowly with the k-mesh. The density, the spin and orbital moments and the elements' shares have a Gaussian smearing of 0.1 eV. The PAW data and the cutoff, of 561 eV, are the defaults of the DFT code."]}, "run_times": {"this_property": ["r²SCAN single point (11 atoms, 405 k-points, spin-polarised): 39 s on 8 vCPUs (Intel Xeon).", "NumPy and SciPy, dipolar sum over the spin density: 4 s on 8 vCPUs (Intel Xeon).", "r²SCAN single point with force-theorem magnetic anisotropy, continued from the converged state (11 atoms, 405 k-points, 3,240-point k-mesh for the non-self-consistent bands, spin-polarised): 7.6 min on 8 vCPUs (Intel Xeon).", "Together these used 67 vCPU-minutes."]}}